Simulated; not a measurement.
{"formula": "La3GaO", "space_group": "P4/mmm", "property": "orbital make-up of the electronic states", "method": {"name": "r²SCAN, with Löwdin's projections of the states", "program": "our DFT code", "known_error": "In our tests on 61 crystals, our DFT code and VASP agreed within 0.05 eV on a centre and 1 point on a share nine times in ten, but another choice of orbitals often changes a share by 10 to 60% of itself, and typically moves a centre by 0.1 eV, or by 0.3 for an early metal's d and 0.7 for a metal's p."}, "notes": ["Our DFT code projects the states on free atoms' orbitals, made orthogonal by Löwdin's method, and our own script averages over energy, so counts and shares are approximate.", "A shell's centre is the mean energy of the middle 80% of its filled states, over all its element's atoms, and its marks are the means around their 10% and 90% points. Its count includes its share of the bonds, so a formally empty shell has one too.", "What a shell has below the lowest energy that is counted, as in the 2s bands of N, O and F, is left out, so its count can be short.", "Energies are from the Fermi level, and states are counted down to −12 eV, or −17 for Ga 4s. A shell may have gaps between its marks, so its centre is a mean and needn't be a level. Weight in a distant band can pull a mark far out, and the centre too.", "Densities of states are of both spins, and are converged to about 5%, except beside narrow peaks and in dips. Those at the Fermi level are averaged over about 0.1 eV, so beside a steep edge they take in its tail.", "The rest of the states lies in shells that aren't named, such as most elements' outer s, or in no orbital, as between the atoms. Most metals' empty p shells aren't projected on, so their neighbours' counts and shares take in part of that weight.", "The d shell of La is wide enough to take in part of the neighbours' states, so its weight in the filled states and at the Fermi level can be too high.", "The f shell of La is empty in the free atom, so its count is mixed in from other states, and its weight in the filled states and at the Fermi level depends much on the projection."], "structure": {"cell": {"a": 3.815, "c": 8.379}, "sites": [["La", "1a", 0, 0, 0], ["La", "2h", 0.5, 0.5, 0.2901], ["Ga", "1b", 0, 0, 0.5], ["O", "1c", 0.5, 0.5, 0]], "relaxed_in": "r²SCAN", "starting_structure": "a calculated one from the Alexandria database"}, "values": {"filled_shells": {"La 5d": {"electrons_per_atom": 2.1, "centre_eV": -1.72, "lower_mark_eV": -5.5, "upper_mark_eV": -0.2}, "La 4f": {"electrons_per_atom": 0.2, "centre_eV": -1.55, "lower_mark_eV": -5.2, "upper_mark_eV": -0.1}, "Ga 4s": {"electrons_per_atom": 1.2, "centre_eV": -6.02, "lower_mark_eV": -6.6, "upper_mark_eV": -4.6}, "Ga 4p": {"electrons_per_atom": 1.9, "centre_eV": -1.55, "lower_mark_eV": -2.6, "upper_mark_eV": -0.4}, "O 2p": {"electrons_per_atom": 4.7, "centre_eV": -5.02, "lower_mark_eV": -5.6, "upper_mark_eV": -4.6}}, "states_at_the_fermi_level_per_eV_per_atom": 0.92, "mean_states_per_eV_per_atom_in_ranges_from_the_fermi_level": {"−1.5 to 0 eV": 0.68, "−0.3 to 0 eV": 0.97, "0 to 0.3 eV": 0.8, "0 to 1.5 eV": 0.81}, "shares_at_the_fermi_level_percent": {"La 5d": 65, "Ga 4p": 14, "La 4f": 11, "O 2p": 1, "Ga 4s": 1, "the rest": 8}, "states_at_the_fermi_level_per_eV_per_atom_of_its_element": {"La 5d": 1.0, "La 4f": 0.17, "Ga 4s": 0.051, "Ga 4p": 0.63, "O 2p": 0.052}}, "ground_state": {"method": "r²SCAN", "program": "our DFT code", "energy_above_hull_meV_per_atom": 103, "magnetic_order": "none"}, "notes_on_the_results": {"notes": ["Within 1.5 eV of the Fermi level the density of states, per eV and atom and averaged over about 0.1 eV, is highest (1.24) at the upper end of that range. Within 1.5 eV of the Fermi level it is lowest (0.34) at −0.85 eV.", "The remaining notes are on the crystal's structure and ground state.", "Another structure of this formula, one built by analogy with a form of La₃AlO, in space group Pm-3m, lies 96 meV per atom below the crystal."]}, "run_times": {"this_property": ["Our DFT code, r²SCAN single point with density of states (5 atoms, 405 k-points, 2,312-point k-mesh for the density of states): 42 s on 4 vCPUs (Intel Xeon)."]}}